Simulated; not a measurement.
{"formula": "Nd2Zr2O7", "space_group": "Fd-3m", "property": "the electronic and static permittivities, Born charges and optical vibrations at Γ", "method": {"name": "the dielectric response, starting from the crystal as relaxed in r²SCAN+D3", "program": "our DFT code", "run_in": "r²SCAN+D3", "as_run": ["Our DFT code calculated the response to a field and the vibrations at Γ by perturbation theory in r²SCAN+D3, for the relaxed crystal."], "by_quantity": ["birefringence: r²SCAN+D3, of the electrons alone, at long wavelengths; in size", "refractive index: r²SCAN+D3, of the electrons alone, at long wavelengths"], "in_general": "Perturbation theory gives the electronic permittivity and, except in most magnets, the Born charges. Where it can't take the ground state's functional, another stands in. Harmonic vibrations give the ions' part. Against measurements, r²SCAN's electronic permittivity was typically 5% off (HSE06's 2%), at worst 31% high or 66% low, and the top frequency 3%. Across 120 crystals, r²SCAN's static permittivity was typically 4% off below 20, and 21% above. Our DFT code gives the electrons' response and force constants. A repeat uses VASP. Our own scripts take slopes where runs give only forces or Berry phases, impose symmetry and sum rules, find the modes, and apply Gonze and Lee's formulas.", "caveats": ["Our PAW files hold the 4f electrons of Nd in the core, as those of a trivalent ion, so its 4f moments and levels are left out unless a method treats that shell by name."]}, "notes": ["Our DFT code calculated the response to a field and the vibrations at Γ by perturbation theory in r²SCAN+D3, for the relaxed crystal."], "values": {"electronic_permittivity": 4.45, "static_permittivity": 31.4, "refractive_index": 2.109, "birefringence": 0, "lowest_optical_vibration_at_Γ_in_cm⁻¹": 50, "highest_vibration_at_Γ_without_the_longitudinal_shift_in_cm⁻¹": 758, "highest_vibration_at_Γ_with_the_longitudinal_shift_in_cm⁻¹": 758}, "structure": {"origin_choice": 2, "cell": {"a": 10.682}, "sites": [["Nd", "16c", 0, 0, 0], ["Zr", "16d", 0.5, 0.5, 0.5], ["O", "8a", 0.125, 0.125, 0.125], ["O", "48f", 0.4154, 0.125, 0.125]], "relaxed_in": "r²SCAN+D3", "starting_structure": "a measured one from the Crystallography Open Database"}, "notes_on_the_results": {"notes": ["Electronic permittivity ε∞, with the ions held: 4.45. Well below the gap and above the vibrations, the mean gives a refractive index of 2.109.", "Born charges in e, as means over directions: Nd +4.10, Zr +5.62 (principal values +4.91, +5.98 and +5.98), O1 −2.80, O2 −2.77 (principal values −3.93, −2.46 and −1.93).", "Static permittivity, with the ions free and the cell held: 31.4. Of the 27.0 that the ions add to the mean, 8.72 comes from the vibration at 194 cm⁻¹ (kinetic energy 48% Zr and 42% O), 7.36 from that at 332 cm⁻¹ (51% Zr and 40% O) and 7.28 from that at 125 cm⁻¹ (82% Nd and 12% O). The lowest vibration that adds 0.1 or more is at 96 cm⁻¹ (47% Zr, 41% Nd and 12% O), and adds 2.72. The polar vibrations' mean frequency, weighted by what each adds and taken over inverse squares, is 159 cm⁻¹.", "Optical vibrations at Γ, without the longitudinal shift, run from 50 to 758 cm⁻¹, and number 63. The lowest one's kinetic energy is 99% Nd, and the highest one's 100% O. With the field that a long polar wave brings, the polar vibrations reach 673 cm⁻¹ at most, so the highest frequency is still the 758 of one that isn't polar."]}, "run_times": {"this_calculation": ["Our DFT code, r²SCAN+D3 DFPT Γ-point phonons, permittivity and Born charges with their ground state (22 atoms, 3×3×3 k-mesh, 4×4×4 k-mesh for the field's response in a reduced basis): 3.3 min on 16 vCPUs (Intel Xeon)."]}}